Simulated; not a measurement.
{"formula": "Y3AlSi3", "space_group": "Cmcm", "property": "optical response and colour of a metal", "method": {"name": "r²SCAN", "program": "dft", "known_error": "In our tests on 21 metals, its reflectance near 633 nm missed the measured one by 4 percentage points in the median, but by 19 to 28 in copper, TiN and AuAl₂, and in an earlier test by 38 in VN."}, "notes": ["The spectrum is that of independent particles, without local fields or spin–orbit coupling. The free electrons' damping isn't calculated, but taken as 0.1 eV. The transitions between bands are smeared by 0.1 eV, and their lifetimes, which would smooth peaks and dips, are left out.", "A reflectance is a flat surface's at normal incidence, and the colour is that of its mirror reflection in daylight. They and ε are means over polarisations. The film is free-standing and has that mean ε, and the sunlight is AM1.5G. The sphere is far smaller than the wavelength, and a value for a range is a mean over photon energy. The dip is the lowest clear local minimum from 390 to 750 nm, and its place is only rough.", "The lowest plasmon is taken as the first energy at which ε₁ rises through zero with an ε₂ under 2, or under 5 if that zero is sharp. The strongest peak of energy loss can lie far higher. Over 8 eV ε₁ often grazes zero, so the plasmon can be many eV wide, and another zero could have counted. Its energy hasn't been tested against measurement."], "structure": {"cell": {"a": 4.123, "b": 10.492, "c": 13.435}, "sites": [["Y", "4c", 0, 0.0075, 0.25], ["Y", "8f", 0, 0.2971, 0.101], ["Al", "4a", 0, 0, 0], ["Si", "4c", 0, 0.724, 0.25], ["Si", "8f", 0, 0.4124, 0.6036]], "relaxed_in": "r²SCAN", "starting_structure": "a guess, made by putting other elements into another crystal's structure, and relaxing or resizing it with learned potentials"}, "values": {"unscreened_plasma_energy_of_free_electrons_eV": 3.0, "least_unscreened_plasma_energy_over_polarisations_eV": 2.65, "polarisation_of_plasmon_and_onset": "along c", "lowest_plasmon_eV": 15.18, "interband_onset_eV": null, "reflectance_percent": {"450 nm": 46, "550 nm": 46, "633 nm": 50, "650 nm": 51}, "permittivity_at_633_nm": {"ε1": 3.9, "ε2": 19}, "dip_in_reflectance": {"wavelength_nm": 460, "reflectance_percent": 46}, "interband_ε2": {"0.5 eV": 39, "0.75 eV": 17, "1 eV": 14, "1.25 eV": 17, "1.5 eV": 23, "2 eV": 18, "3 eV": 15, "5 eV": 9.9}, "colour_CIELAB": {"L*": 74, "a*": 2, "b*": 1, "C*": 2}, "sunlight_absorbed_by_an_opaque_piece_percent": 50, "daylight_through_a_10_nm_film_percent": 27, "width_of_hyperbolic_range_eV": 0.0, "absorption_of_a_small_sphere_in_water_um2_per_um3": {"400 to 700 nm": 13, "700 to 1350 nm": 5.0}, "mean_interband_ε2_from_800_to_2500_nm": 19}, "ground_state": {"method": "r²SCAN", "program": "dft", "energy_above_hull_meV_per_atom": 0, "magnetic_order": "none"}, "notes_on_the_results": {"notes": ["The free electrons' plasma energy is 3.00 eV (2.8 along a, 2.7 along b and 3.5 along c). The plasmon is given for light polarised along c, where the crystal conducts best. That polarisation's ε₁ first rises through zero at 0.90 eV, but with an ε₂ of 19 that is too damped to count as a plasmon. The lowest zero that is sharp, or has little loss, is the plasmon at 15.18 eV.", "Up to 8 eV, the mean ε₂ of the transitions between bands has a local peak of 23 at 1.6 eV. For light polarised along c, the ε₂ of the transitions between bands is already over 1 at 0.3 eV, the lowest energy that is looked at, so no onset is given. A clear window, in which it stays under 1 just above the plasmon, is looked for only where the plasmon lies under 5 eV.", "At 633 nm, depending on the polarisation, it reflects 48% along a, 51% along b and 51% along c, a contrast of 3 points.", "The absorption of a small sphere of it in water has no strong, clear peak between 0.5 and 5 eV, but rises to 54 μm² per μm³ by 5 eV. The sphere's plasmon needs ε₁ near −3.5 and a small ε₂.", "From 2.80 eV to 4.23 eV, ε₁ is negative for one polarisation and positive for another, and that is the widest of several such stretches. But to count as hyperbolic it has to be larger in size than ε₂ in both, and no such range is 0.05 eV wide. Within that stretch it comes nearest at 3.04 eV, where ε is 6.4 + 17i along a, 4.5 + 12i along b and −2.2 + 16i along c."]}, "run_times": {"this_property": ["r²SCAN single point with independent-particle optics (14 atoms, 288 k-points, 144-point k-mesh for the optics, 163 bands, k·p interpolation between the k-points): 46 s on 16 vCPUs (AMD EPYC)."]}}